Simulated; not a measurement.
{"formula": "La2RhTl8", "space_group": "P4/mmm", "property": "electric field gradients and quadrupole couplings", "method": {"name": "r²SCAN", "program": "dft", "known_error": "In our tests on 74 crystals, 83 quadrupole couplings of various elements lay typically 10% from the measured ones, and within 25% four times in five, though small ones can be far off."}, "notes": ["Spin–orbit coupling is left out, which can move the gradients at and beside Tl. In our tests it moved some heavy elements' by next to nothing, and Bi's in Bi₂Se₃ by over half."], "caution": "Some of these results are doubtful; see the notes after them.", "structure": {"cell": {"a": 4.83, "c": 12.714}, "sites": [["La", "2g", 0, 0, 0.3033], ["Rh", "1a", 0, 0, 0], ["Tl", "2e", 0, 0.5, 0.5], ["Tl", "2h", 0.5, 0.5, 0.3121], ["Tl", "4i", 0, 0.5, 0.1191]], "relaxed_in": "r²SCAN", "starting_structure": "a guess, made by putting other elements into another crystal's structure, and relaxing or resizing it with learned potentials"}, "values": {"sites": null}, "ground_state": {"method": "r²SCAN", "program": "dft", "energy_above_hull_meV_per_atom": 0, "magnetic_order": "none"}, "notes_on_the_results": {"notes": ["The gradients are for atoms at rest. Vzz is the tensor's principal value of largest size, in 10²¹ V/m², and η its asymmetry. C_Q is the size of eQVzz/h, for ¹³⁹La, which has spin 7/2 and Q = +206 mb (Stone, IAEA, INDC(NDS)-0833, 2021). A site's number counts its element's sites in the structure's order. None is given as a value, since a gradient at La didn't settle.", "The gradient at La didn't settle, since its Vzz of about −0.28 changes by 0.11 on a coarser mesh of k-points.", "Vzz at other sites: Rh −1.41, Tl1 +26.2, Tl2 +23.8, Tl3 +46.7.", "At another element's site that isn't called unsure, a coarser mesh of k-points may change the gradient by up to a quarter, or by 0.04 × 10²¹ V/m² where it is small."]}, "run_times": {"this_property": ["r²SCAN single point with electric field gradients (11 atoms, 845 k-points): 14 s on 16 vCPUs (Intel Xeon).", "r²SCAN single point with electric field gradients (11 atoms, 300 k-points): 38 s on 4 vCPUs (Intel Xeon).", "Together these used 6.3 vCPU-minutes."]}}